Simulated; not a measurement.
{"material": "amorphous Y₀.₆Ge₀.₄O₁.₇ on 4H-SiC", "family": "amorphous insulators on GaN and silicon carbide", "design": {"channel": "4H-SiC", "host": "Y", "guest": "Ge", "share": 0.4, "nitrogen": 0}, "what": "one periodic stack of amorphous Y₀.₆Ge₀.₄O₁.₇ and 4H-SiC(0001), with two interfaces", "formula": "Y22C120Ge15H24O75Si120", "method": "Quenched from the melt with the learned potential PET-MAD, and partly relaxed in r²SCAN with the channel's inner planes held. The barriers use this stack's line-up, HSE06 edges for the channel, and dielectric-dependent PBE0 edges for the vibrating glass. The channel is two mirrored halves, whose backs are capped with hydrogen and face each other across a gap.", "check_against_measurements": {"summary": "Barriers for holes were compared with 18 photoemission values from three groups, mostly of simple oxides on GaN. A change of insulator within one group's values was 0.63 eV off, against 1.03 eV for predicting no change, but among the metal oxides alone it was hardly better than predicting no change. Barriers for electrons failed the same check (1.6 eV off, no better than no change), and oxynitrides, the interface's own dipole and the other properties are unchecked.", "properties": {"barrier for holes": {"bar": "missed, with an error in a change of 0.63 eV, where 0.5 was allowed and predicting no change gives 1.03", "least_change_taken_as_resolved": "0.65 eV"}}, "failed": {"barrier for electrons": "an error in a change of 1.63 eV, against a bar of 0.50 and 1.60 for predicting no change"}}, "known_limit": "Against 12 measured cases on GaN and SiC, ten of this method's conduction edges were within about 0.8 eV, as often high as low. MgO's was about 3 eV too low, and that of an oxide of Al and Ti 1.5 eV too high. So a change in the barrier for electrons between insulators was no better than predicting none.", "caveats": ["By our own rule, a cell is partly crystallised if its cations' strongest Bragg peak is over half a perfect crystal's. Glassy ones have 0.15 to 0.4 of it, and some lie between.", "The hybrid's gaps of these glasses can miss those of real films by about 2 eV either way. Silica's is 9.9 eV against a measured 8.9 (Afanas'ev and Stesmans, 2000), and MgO's barriers on GaN are 2.3 eV for holes and 0.1 for electrons, against a measured 1.2 and 2.8 (Supardan and colleagues, 2019)."], "quench_ps": 13.8, "partly_crystallised": false, "strongest_bragg_peak_of_the_cations": 0.247, "barriers_ev": {"electrons": -0.4, "holes": 3.018}, "r2scan_gap_at_one_k_point_ev": 2.05, "largest_force_left_ev_angstrom": 0.051, "structure_from_learned_potential": {"lattice_angstrom": [[9.228, 5.328, 0.0], [-9.228, 5.328, 0.0], [0.0, 0.0, 45.887]], "sites_fractional": [["Si", 0.0017, 0.5024, 0.5973], ["Si", 0.1657, 0.836, 0.5976], ["Si", 0.9981, 0.003, 0.5975], ["Si", 0.1682, 0.3416, 0.5984], ["Si", 0.3347, 0.6693, 0.5966], ["Si", 0.3298, 0.1669, 0.5968], ["Si", 0.5004, 0.4995, 0.5984], ["Si", 0.6663, 0.8352, 0.5962], ["Si", 0.5021, 0.0057, 0.597], ["Si", 0.6679, 0.3335, 0.5975], ["Si", 0.8305, 0.668, 0.5976], ["Si", 0.8332, 0.1651, 0.5951], ["C", 0.167, 0.6688, 0.5837], ["C", 0.3324, 0.0006, 0.5833], ["C", 0.1639, 0.171, 0.5843], ["C", 0.3357, 0.5031, 0.5837], ["C", 0.5001, 0.8361, 0.5837], ["C", 0.5009, 0.3341, 0.5838], ["C", 0.6644, 0.6673, 0.5837], ["C", 0.8323, 0.9991, 0.5824], ["C", 0.6684, 0.1691, 0.5828], ["C", 0.8344, 0.5018, 0.5842], ["C", 0.9993, 0.8359, 0.5841], ["C", 0.9999, 0.3355, 0.5835], ["Si", 0.1665, 0.667, 0.5425], ["Si", 0.333, 0.9999, 0.5425], ["Si", 0.1659, 0.1676, 0.5428], ["Si", 0.3339, 0.5002, 0.5426], ["Si", 0.4998, 0.8336, 0.5424], ["Si", 0.5003, 0.3337, 0.5427], ["Si", 0.666, 0.6665, 0.5425], ["Si", 0.8333, 0.9994, 0.5418], ["Si", 0.6666, 0.1673, 0.5421], ["Si", 0.8335, 0.5002, 0.5427], ["Si", 0.0, 0.834, 0.5428], ["Si", 0.0002, 0.3339, 0.5424], ["C", 0.1667, 0.5, 0.5287], ["C", 0.3333, 0.8333, 0.5287], ["C", 0.1667, 1.0, 0.5287], ["C", 0.3333, 0.3333, 0.5287], ["C", 0.5, 0.6667, 0.5287], ["C", 0.5, 0.1667, 0.5287], ["C", 0.6667, 0.5, 0.5287], ["C", 0.8333, 0.8333, 0.5287], ["C", 0.6667, 1.0, 0.5287], ["C", 0.8333, 0.3333, 0.5287], ["C", 0.0, 0.6667, 0.5287], ["C", 0.0, 0.1667, 0.5287], ["Si", 0.1667, 0.5, 0.4875], ["Si", 0.3333, 0.8333, 0.4875], ["Si", 0.1667, 1.0, 0.4875], ["Si", 0.3333, 0.3333, 0.4875], ["Si", 0.5, 0.6667, 0.4875], ["Si", 0.5, 0.1667, 0.4875], ["Si", 0.6667, 0.5, 0.4875], ["Si", 0.8333, 0.8333, 0.4875], ["Si", 0.6667, 1.0, 0.4875], ["Si", 0.8333, 0.3333, 0.4875], ["Si", 0.0, 0.6667, 0.4875], ["Si", 0.0, 0.1667, 0.4875], ["C", 0.1667, 0.6667, 0.4737], ["C", 0.3333, 0.0, 0.4737], ["C", 0.1667, 0.1667, 0.4737], ["C", 0.3333, 0.5, 0.4737], ["C", 0.5, 0.8333, 0.4737], ["C", 0.5, 0.3333, 0.4737], ["C", 0.6667, 0.6667, 0.4737], ["C", 0.8333, 0.0, 0.4737], ["C", 0.6667, 0.1667, 0.4737], ["C", 0.8333, 0.5, 0.4737], ["C", 0.0, 0.8333, 0.4737], ["C", 0.0, 0.3333, 0.4737], ["Si", 0.1667, 0.6667, 0.4326], ["Si", 0.3333, 0.0, 0.4326], ["Si", 0.1667, 0.1667, 0.4326], ["Si", 0.3333, 0.5, 0.4326], ["Si", 0.5, 0.8333, 0.4326], ["Si", 0.5, 0.3333, 0.4326], ["Si", 0.6667, 0.6667, 0.4326], ["Si", 0.8333, 0.0, 0.4326], ["Si", 0.6667, 0.1667, 0.4326], ["Si", 0.8333, 0.5, 0.4326], ["Si", 0.0, 0.8333, 0.4326], ["Si", 0.0, 0.3333, 0.4326], ["C", 1.0, 0.5, 0.419], ["C", 0.1667, 0.8333, 0.419], ["C", 0.0, 0.0, 0.419], ["C", 0.1667, 0.3333, 0.419], ["C", 0.3333, 0.6667, 0.419], ["C", 0.3333, 0.1667, 0.419], ["C", 0.5, 0.5, 0.419], ["C", 0.6667, 0.8333, 0.419], ["C", 0.5, 1.0, 0.419], ["C", 0.6667, 0.3333, 0.419], ["C", 0.8333, 0.6667, 0.419], ["C", 0.8333, 0.1667, 0.419], ["Si", 1.0, 0.5, 0.3777], ["Si", 0.1667, 0.8333, 0.3777], ["Si", 0.0, 0.0, 0.3777], ["Si", 0.1667, 0.3333, 0.3777], ["Si", 0.3333, 0.6667, 0.3777], ["Si", 0.3333, 0.1667, 0.3777], ["Si", 0.5, 0.5, 0.3777], ["Si", 0.6667, 0.8333, 0.3777], ["Si", 0.5, 1.0, 0.3777], ["Si", 0.6667, 0.3333, 0.3777], ["Si", 0.8333, 0.6667, 0.3777], ["Si", 0.8333, 0.1667, 0.3777], ["C", 0.1667, 0.6667, 0.364], ["C", 0.3333, 0.0, 0.364], ["C", 0.1667, 0.1667, 0.364], ["C", 0.3333, 0.5, 0.364], ["C", 0.5, 0.8333, 0.364], ["C", 0.5, 0.3333, 0.364], ["C", 0.6667, 0.6667, 0.364], ["C", 0.8333, 0.0, 0.364], ["C", 0.6667, 0.1667, 0.364], ["C", 0.8333, 0.5, 0.364], ["C", 0.0, 0.8333, 0.364], ["C", 0.0, 0.3333, 0.364], ["H", 0.1667, 0.6667, 0.3407], ["H", 0.3333, 0.0, 0.3407], ["H", 0.1667, 0.1667, 0.3407], ["H", 0.3333, 0.5, 0.3407], ["H", 0.5, 0.8333, 0.3407], ["H", 0.5, 0.3333, 0.3407], ["H", 0.6667, 0.6667, 0.3407], ["H", 0.8333, 0.0, 0.3407], ["H", 0.6667, 0.1667, 0.3407], ["H", 0.8333, 0.5, 0.3407], ["H", 0.0, 0.8333, 0.3407], ["H", 0.0, 0.3333, 0.3407], ["Si", 0.0048, 0.5044, 0.001], ["Si", 0.1666, 0.8324, 0.0019], ["Si", 0.9978, 0.9974, 0.9992], ["Si", 0.1702, 0.3302, 0.9969], ["Si", 0.3313, 0.6642, 0.0001], ["Si", 0.3292, 0.161, 0.0015], ["Si", 0.5021, 0.5027, 0.0005], ["Si", 0.6655, 0.8368, 0.999], ["Si", 0.4964, 0.9995, 0.0009], ["Si", 0.6692, 0.33, 0.9995], ["Si", 0.8302, 0.6673, 0.9986], ["Si", 0.8361, 0.1669, 0.999], ["C", 0.1687, 0.668, 0.015], ["C", 0.3315, 0.9983, 0.0152], ["C", 0.1649, 0.165, 0.0135], ["C", 0.3325, 0.4978, 0.013], ["C", 0.4975, 0.8325, 0.0134], ["C", 0.5001, 0.3317, 0.0128], ["C", 0.6671, 0.6695, 0.0136], ["C", 0.8333, 0.0005, 0.0135], ["C", 0.6677, 0.1641, 0.0136], ["C", 0.8337, 0.5008, 0.0131], ["C", 0.9985, 0.8314, 0.0131], ["C", 0.0037, 0.3344, 0.0121], ["Si", 0.1671, 0.6669, 0.0555], ["Si", 0.3329, 0.9997, 0.0557], ["Si", 0.166, 0.1667, 0.0546], ["Si", 0.3327, 0.4992, 0.0544], ["Si", 0.4997, 0.8331, 0.0547], ["Si", 0.5002, 0.3332, 0.0545], ["Si", 0.6671, 0.6676, 0.0546], ["Si", 0.8332, 0.0002, 0.0545], ["Si", 0.6673, 0.1662, 0.0547], ["Si", 0.8332, 0.5003, 0.0545], ["Si", 0.9992, 0.8328, 0.0546], ["Si", 0.001, 0.3331, 0.0541], ["C", 0.1667, 0.5, 0.0685], ["C", 0.3333, 0.8333, 0.0685], ["C", 0.1667, 1.0, 0.0685], ["C", 0.3333, 0.3333, 0.0685], ["C", 0.5, 0.6667, 0.0685], ["C", 0.5, 0.1667, 0.0685], ["C", 0.6667, 0.5, 0.0685], ["C", 0.8333, 0.8333, 0.0685], ["C", 0.6667, 1.0, 0.0685], ["C", 0.8333, 0.3333, 0.0685], ["C", 0.0, 0.6667, 0.0685], ["C", 0.0, 0.1667, 0.0685], ["Si", 0.1667, 0.5, 0.1097], ["Si", 0.3333, 0.8333, 0.1097], ["Si", 0.1667, 1.0, 0.1097], ["Si", 0.3333, 0.3333, 0.1097], ["Si", 0.5, 0.6667, 0.1097], ["Si", 0.5, 0.1667, 0.1097], ["Si", 0.6667, 0.5, 0.1097], ["Si", 0.8333, 0.8333, 0.1097], ["Si", 0.6667, 1.0, 0.1097], ["Si", 0.8333, 0.3333, 0.1097], ["Si", 0.0, 0.6667, 0.1097], ["Si", 0.0, 0.1667, 0.1097], ["C", 0.1667, 0.6667, 0.1235], ["C", 0.3333, 0.0, 0.1235], ["C", 0.1667, 0.1667, 0.1235], ["C", 0.3333, 0.5, 0.1235], ["C", 0.5, 0.8333, 0.1235], ["C", 0.5, 0.3333, 0.1235], ["C", 0.6667, 0.6667, 0.1235], ["C", 0.8333, 0.0, 0.1235], ["C", 0.6667, 0.1667, 0.1235], ["C", 0.8333, 0.5, 0.1235], ["C", 0.0, 0.8333, 0.1235], ["C", 0.0, 0.3333, 0.1235], ["Si", 0.1667, 0.6667, 0.1646], ["Si", 0.3333, 0.0, 0.1646], ["Si", 0.1667, 0.1667, 0.1646], ["Si", 0.3333, 0.5, 0.1646], ["Si", 0.5, 0.8333, 0.1646], ["Si", 0.5, 0.3333, 0.1646], ["Si", 0.6667, 0.6667, 0.1646], ["Si", 0.8333, 0.0, 0.1646], ["Si", 0.6667, 0.1667, 0.1646], ["Si", 0.8333, 0.5, 0.1646], ["Si", 0.0, 0.8333, 0.1646], ["Si", 0.0, 0.3333, 0.1646], ["C", 1.0, 0.5, 0.1782], ["C", 0.1667, 0.8333, 0.1782], ["C", 0.0, 0.0, 0.1782], ["C", 0.1667, 0.3333, 0.1782], ["C", 0.3333, 0.6667, 0.1782], ["C", 0.3333, 0.1667, 0.1782], ["C", 0.5, 0.5, 0.1782], ["C", 0.6667, 0.8333, 0.1782], ["C", 0.5, 1.0, 0.1782], ["C", 0.6667, 0.3333, 0.1782], ["C", 0.8333, 0.6667, 0.1782], ["C", 0.8333, 0.1667, 0.1782], ["Si", 1.0, 0.5, 0.2195], ["Si", 0.1667, 0.8333, 0.2195], ["Si", 0.0, 0.0, 0.2195], ["Si", 0.1667, 0.3333, 0.2195], ["Si", 0.3333, 0.6667, 0.2195], ["Si", 0.3333, 0.1667, 0.2195], ["Si", 0.5, 0.5, 0.2195], ["Si", 0.6667, 0.8333, 0.2195], ["Si", 0.5, 1.0, 0.2195], ["Si", 0.6667, 0.3333, 0.2195], ["Si", 0.8333, 0.6667, 0.2195], ["Si", 0.8333, 0.1667, 0.2195], ["C", 0.1667, 0.6667, 0.2332], ["C", 0.3333, 0.0, 0.2332], ["C", 0.1667, 0.1667, 0.2332], ["C", 0.3333, 0.5, 0.2332], ["C", 0.5, 0.8333, 0.2332], ["C", 0.5, 0.3333, 0.2332], ["C", 0.6667, 0.6667, 0.2332], ["C", 0.8333, 0.0, 0.2332], ["C", 0.6667, 0.1667, 0.2332], ["C", 0.8333, 0.5, 0.2332], ["C", 0.0, 0.8333, 0.2332], ["C", 0.0, 0.3333, 0.2332], ["H", 0.1667, 0.6667, 0.2565], ["H", 0.3333, 0.0, 0.2565], ["H", 0.1667, 0.1667, 0.2565], ["H", 0.3333, 0.5, 0.2565], ["H", 0.5, 0.8333, 0.2565], ["H", 0.5, 0.3333, 0.2565], ["H", 0.6667, 0.6667, 0.2565], ["H", 0.8333, 0.0, 0.2565], ["H", 0.6667, 0.1667, 0.2565], ["H", 0.8333, 0.5, 0.2565], ["H", 0.0, 0.8333, 0.2565], ["H", 0.0, 0.3333, 0.2565], ["O", 0.8327, 0.1489, 0.6308], ["O", 0.4496, 0.5901, 0.9052], ["O", 0.9354, 0.6737, 0.803], ["O", 0.1723, 0.3713, 0.6336], ["O", 0.1184, 0.9888, 0.8114], ["O", 0.5336, 0.0442, 0.8787], ["Y", 0.3405, 0.6885, 0.7212], ["Y", 0.9946, 0.138, 0.9343], ["O", 0.0127, 0.5025, 0.6341], ["O", 0.5442, 0.6512, 0.7363], ["O", 0.4762, 0.8124, 0.7639], ["O", 0.8179, 0.6642, 0.9628], ["Ge", 0.6574, 0.8057, 0.7599], ["O", 0.8156, 0.0878, 0.6835], ["O", 0.3144, 0.6544, 0.9643], ["O", 0.5888, 0.1046, 0.7641], ["O", 0.8497, 0.8305, 0.7608], ["Ge", 0.3463, 0.4573, 0.8797], ["O", 0.16, 0.3948, 0.883], ["Y", 0.2117, 0.6591, 0.8114], ["O", 0.3211, 0.1644, 0.6314], ["O", 0.2174, 0.0304, 0.7542], ["O", 0.3371, 0.8412, 0.9235], ["Ge", 0.1912, 0.687, 0.9446], ["O", 0.1688, 0.6923, 0.8549], ["Y", 0.6049, 0.0341, 0.7158], ["O", 0.4815, 0.0078, 0.9654], ["Y", 0.836, 0.3103, 0.6637], ["O", 0.6725, 0.8454, 0.633], ["O", 0.1815, 0.8345, 0.9651], ["Ge", 0.5713, 0.2544, 0.7747], ["O", 0.4197, 0.2086, 0.7984], ["O", 0.9854, 0.4419, 0.8197], ["O", 0.0534, 0.3798, 0.683], ["O", 0.3817, 0.314, 0.8854], ["O", 0.7869, 0.4687, 0.8532], ["O", 0.3275, 0.5079, 0.6817], ["O", 0.6999, 0.7867, 0.8469], ["O", 0.2491, 0.4784, 0.7899], ["Y", 0.4155, 0.3292, 0.9344], ["Y", 0.8356, 0.4962, 0.9366], ["Ge", 0.5233, 0.9365, 0.7946], ["O", 0.7969, 0.5255, 0.7413], ["O", 0.6811, 0.3231, 0.9643], ["Y", 0.8836, 0.894, 0.8128], ["O", 0.1232, 0.6041, 0.7589], ["Ge", 0.5397, 0.6758, 0.828], ["O", 0.8428, 0.1681, 0.9629], ["O", 0.6584, 0.2582, 0.6986], ["O", 0.2085, 0.9923, 0.9123], ["O", 0.5054, 0.5093, 0.9649], ["Ge", 0.2503, 0.9904, 0.7179], ["Y", 0.698, 0.9926, 0.8626], ["O", 0.8906, 0.0866, 0.8332], ["Y", 0.0158, 0.478, 0.8758], ["Y", 0.9278, 0.9885, 0.7164], ["O", 0.4535, 0.7815, 0.823], ["Ge", 0.8274, 0.9899, 0.6525], ["O", 0.1891, 0.6637, 0.6803], ["O", 0.5858, 0.4787, 0.6921], ["O", 0.9914, 0.9933, 0.964], ["O", 0.0708, 0.6189, 0.9142], ["O", 0.344, 0.0802, 0.6867], ["Y", 0.4335, 0.4646, 0.7646], ["O", 0.1436, 0.1758, 0.7041], ["Ge", 0.7124, 0.4434, 0.7093], ["O", 0.5915, 0.6386, 0.7936], ["Y", 0.9734, 0.7114, 0.7546], ["O", 0.332, 0.6725, 0.6332], ["Y", 0.9767, 0.731, 0.6657], ["O", 0.9618, 0.2684, 0.7601], ["O", 0.7295, 0.9547, 0.7347], ["O", 0.6719, 0.3254, 0.6334], ["O", 0.6447, 0.4797, 0.9142], ["O", 0.5236, 0.3329, 0.747], ["Ge", 0.3296, 0.0053, 0.9413], ["O", 0.6163, 0.0755, 0.8208], ["O", 0.5049, 0.4965, 0.6341], ["O", 0.3477, 0.8984, 0.7215], ["O", 0.0252, 0.5336, 0.9656], ["O", 0.8226, 0.6665, 0.6325], ["Y", 0.3521, 0.8791, 0.6624], ["O", 0.981, 0.0023, 0.6336], ["Y", 0.577, 0.6643, 0.6698], ["Y", 0.2924, 0.8949, 0.8813], ["O", 0.4054, 0.5154, 0.843], ["O", 0.8629, 0.5185, 0.6849], ["O", 0.1767, 0.314, 0.9611], ["O", 0.6579, 0.8416, 0.9638], ["O", 0.8008, 0.3241, 0.9031], ["Y", 0.8343, 0.1954, 0.801], ["O", 0.4842, 0.1681, 0.9223], ["O", 0.5048, 0.8258, 0.6886], ["O", 0.3177, 0.1401, 0.9656], ["O", 0.823, 0.8446, 0.6789], ["O", 0.7341, 0.3587, 0.7941], ["Y", 0.4836, 0.2894, 0.6605], ["O", 0.5084, 0.013, 0.6321], ["O", 0.7938, 0.0324, 0.906], ["O", 0.1612, 0.8306, 0.6336], ["O", 0.2373, 0.4372, 0.7346], ["Ge", 0.1147, 0.4337, 0.7632], ["Y", 0.5977, 0.3014, 0.8815], ["Ge", 0.1849, 0.3496, 0.6988], ["O", 0.3273, 0.9046, 0.7971], ["Ge", 0.8536, 0.5007, 0.8183], ["O", 0.0622, 0.8607, 0.7114], ["Y", 0.6608, 0.1107, 0.9309], ["Ge", 0.2693, 0.0333, 0.7916], ["O", 0.7098, 0.9324, 0.7911], ["Y", 0.6403, 0.6806, 0.9338], ["Ge", 0.1813, 0.5249, 0.6549]]}, "structure_after_r2scan": {"lattice_angstrom": [[9.228, 5.328, 0.0], [-9.228, 5.328, 0.0], [0.0, 0.0, 45.887]], "sites_fractional": [["Si", 0.0027, 0.5016, 0.5972], ["Si", 0.1668, 0.835, 0.5975], ["Si", 0.9993, 0.0023, 0.5974], ["Si", 0.1688, 0.3403, 0.5982], ["Si", 0.3356, 0.6685, 0.5963], ["Si", 0.3302, 0.1654, 0.597], ["Si", 0.5007, 0.4982, 0.5982], ["Si", 0.667, 0.8348, 0.5961], ["Si", 0.5029, 0.005, 0.597], ["Si", 0.6692, 0.3327, 0.5976], ["Si", 0.8305, 0.667, 0.5977], ["Si", 0.8339, 0.1642, 0.595], ["C", 0.1678, 0.668, 0.5837], ["C", 0.3331, 1.0, 0.5835], ["C", 0.165, 0.1702, 0.5844], ["C", 0.3362, 0.5021, 0.5837], ["C", 0.5009, 0.8356, 0.5837], ["C", 0.5014, 0.3328, 0.584], ["C", 0.6649, 0.6667, 0.5838], ["C", 0.8333, 0.9985, 0.5824], ["C", 0.6691, 0.1683, 0.5829], ["C", 0.8351, 0.5015, 0.5844], ["C", 1.0, 0.8349, 0.5843], ["C", 0.0004, 0.3346, 0.5835], ["Si", 0.1666, 0.6668, 0.5424], ["Si", 0.3331, 0.9997, 0.5425], ["Si", 0.1661, 0.1675, 0.5428], ["Si", 0.334, 0.5001, 0.5425], ["Si", 0.4999, 0.8335, 0.5423], ["Si", 0.5004, 0.3333, 0.5427], ["Si", 0.666, 0.6664, 0.5425], ["Si", 0.8334, 0.9993, 0.5418], ["Si", 0.6667, 0.1671, 0.5421], ["Si", 0.8337, 0.5, 0.5427], ["Si", 0.0001, 0.8338, 0.5428], ["Si", 0.0002, 0.3337, 0.5423], ["C", 0.1667, 0.5, 0.5287], ["C", 0.3333, 0.8333, 0.5287], ["C", 0.1667, 1.0, 0.5287], ["C", 0.3333, 0.3333, 0.5287], ["C", 0.5, 0.6667, 0.5287], ["C", 0.5, 0.1667, 0.5287], ["C", 0.6667, 0.5, 0.5287], ["C", 0.8333, 0.8333, 0.5287], ["C", 0.6667, 1.0, 0.5287], ["C", 0.8333, 0.3333, 0.5287], ["C", 0.0, 0.6667, 0.5287], ["C", 0.0, 0.1667, 0.5287], ["Si", 0.1667, 0.5, 0.4875], ["Si", 0.3333, 0.8333, 0.4875], ["Si", 0.1667, 1.0, 0.4875], ["Si", 0.3333, 0.3333, 0.4875], ["Si", 0.5, 0.6667, 0.4875], ["Si", 0.5, 0.1667, 0.4875], ["Si", 0.6667, 0.5, 0.4875], ["Si", 0.8333, 0.8333, 0.4875], ["Si", 0.6667, 1.0, 0.4875], ["Si", 0.8333, 0.3333, 0.4875], ["Si", 0.0, 0.6667, 0.4875], ["Si", 0.0, 0.1667, 0.4875], ["C", 0.1667, 0.6667, 0.4737], ["C", 0.3333, 0.0, 0.4737], ["C", 0.1667, 0.1667, 0.4737], ["C", 0.3333, 0.5, 0.4737], ["C", 0.5, 0.8333, 0.4737], ["C", 0.5, 0.3333, 0.4737], ["C", 0.6667, 0.6667, 0.4737], ["C", 0.8333, 0.0, 0.4737], ["C", 0.6667, 0.1667, 0.4737], ["C", 0.8333, 0.5, 0.4737], ["C", 0.0, 0.8333, 0.4737], ["C", 0.0, 0.3333, 0.4737], ["Si", 0.1667, 0.6667, 0.4326], ["Si", 0.3333, 0.0, 0.4326], ["Si", 0.1667, 0.1667, 0.4326], ["Si", 0.3333, 0.5, 0.4326], ["Si", 0.5, 0.8333, 0.4326], ["Si", 0.5, 0.3333, 0.4326], ["Si", 0.6667, 0.6667, 0.4326], ["Si", 0.8333, 0.0, 0.4326], ["Si", 0.6667, 0.1667, 0.4326], ["Si", 0.8333, 0.5, 0.4326], ["Si", 0.0, 0.8333, 0.4326], ["Si", 0.0, 0.3333, 0.4326], ["C", 1.0, 0.5, 0.419], ["C", 0.1667, 0.8333, 0.419], ["C", 0.0, 0.0, 0.419], ["C", 0.1667, 0.3333, 0.419], ["C", 0.3333, 0.6667, 0.419], ["C", 0.3333, 0.1667, 0.419], ["C", 0.5, 0.5, 0.419], ["C", 0.6667, 0.8333, 0.419], ["C", 0.5, 1.0, 0.419], ["C", 0.6667, 0.3333, 0.419], ["C", 0.8333, 0.6667, 0.419], ["C", 0.8333, 0.1667, 0.419], ["Si", 1.0, 0.5, 0.3777], ["Si", 0.1667, 0.8333, 0.3777], ["Si", 0.0, 0.0, 0.3777], ["Si", 0.1667, 0.3333, 0.3777], ["Si", 0.3333, 0.6667, 0.3777], ["Si", 0.3333, 0.1667, 0.3777], ["Si", 0.5, 0.5, 0.3777], ["Si", 0.6667, 0.8333, 0.3777], ["Si", 0.5, 1.0, 0.3777], ["Si", 0.6667, 0.3333, 0.3777], ["Si", 0.8333, 0.6667, 0.3777], ["Si", 0.8333, 0.1667, 0.3777], ["C", 0.1667, 0.6667, 0.364], ["C", 0.3333, 0.0, 0.364], ["C", 0.1667, 0.1667, 0.364], ["C", 0.3333, 0.5, 0.364], ["C", 0.5, 0.8333, 0.364], ["C", 0.5, 0.3333, 0.364], ["C", 0.6667, 0.6667, 0.364], ["C", 0.8333, 0.0, 0.364], ["C", 0.6667, 0.1667, 0.364], ["C", 0.8333, 0.5, 0.364], ["C", 0.0, 0.8333, 0.364], ["C", 0.0, 0.3333, 0.364], ["H", 0.1667, 0.6667, 0.3407], ["H", 0.3333, 0.0, 0.3407], ["H", 0.1667, 0.1667, 0.3407], ["H", 0.3333, 0.5, 0.3407], ["H", 0.5, 0.8333, 0.3407], ["H", 0.5, 0.3333, 0.3407], ["H", 0.6667, 0.6667, 0.3407], ["H", 0.8333, 0.0, 0.3407], ["H", 0.6667, 0.1667, 0.3407], ["H", 0.8333, 0.5, 0.3407], ["H", 0.0, 0.8333, 0.3407], ["H", 0.0, 0.3333, 0.3407], ["Si", 0.004, 0.5036, 0.0013], ["Si", 0.166, 0.8317, 0.002], ["Si", 0.9974, 0.9976, 0.999], ["Si", 0.1691, 0.3297, 0.9974], ["Si", 0.3308, 0.6633, 0.0004], ["Si", 0.3283, 0.1602, 0.0015], ["Si", 0.5012, 0.501, 0.001], ["Si", 0.6644, 0.8353, 0.9993], ["Si", 0.4954, 0.9982, 0.0011], ["Si", 0.6676, 0.3289, 0.9997], ["Si", 0.8293, 0.6664, 0.9988], ["Si", 0.8348, 0.1662, 0.9994], ["C", 0.168, 0.6675, 0.0151], ["C", 0.3307, 0.9976, 0.0151], ["C", 0.1645, 0.1642, 0.0136], ["C", 0.3322, 0.4973, 0.0132], ["C", 0.4969, 0.8319, 0.0134], ["C", 0.4991, 0.3304, 0.0129], ["C", 0.6664, 0.6685, 0.0138], ["C", 0.8327, 0.9997, 0.0134], ["C", 0.6665, 0.1632, 0.0136], ["C", 0.8327, 0.4998, 0.013], ["C", 0.9981, 0.831, 0.0128], ["C", 0.0026, 0.3338, 0.0123], ["Si", 0.1671, 0.6669, 0.0555], ["Si", 0.3327, 0.9994, 0.0556], ["Si", 0.1659, 0.1664, 0.0546], ["Si", 0.3326, 0.4991, 0.0545], ["Si", 0.4995, 0.8329, 0.0547], ["Si", 0.4999, 0.3327, 0.0546], ["Si", 0.6669, 0.6674, 0.0547], ["Si", 0.8331, 0.9999, 0.0545], ["Si", 0.667, 0.1658, 0.0547], ["Si", 0.833, 0.5001, 0.0545], ["Si", 0.9992, 0.8328, 0.0545], ["Si", 0.0008, 0.333, 0.0542], ["C", 0.1667, 0.5, 0.0685], ["C", 0.3333, 0.8333, 0.0685], ["C", 0.1667, 1.0, 0.0685], ["C", 0.3333, 0.3333, 0.0685], ["C", 0.5, 0.6667, 0.0685], ["C", 0.5, 0.1667, 0.0685], ["C", 0.6667, 0.5, 0.0685], ["C", 0.8333, 0.8333, 0.0685], ["C", 0.6667, 1.0, 0.0685], ["C", 0.8333, 0.3333, 0.0685], ["C", 0.0, 0.6667, 0.0685], ["C", 0.0, 0.1667, 0.0685], ["Si", 0.1667, 0.5, 0.1097], ["Si", 0.3333, 0.8333, 0.1097], ["Si", 0.1667, 1.0, 0.1097], ["Si", 0.3333, 0.3333, 0.1097], ["Si", 0.5, 0.6667, 0.1097], ["Si", 0.5, 0.1667, 0.1097], ["Si", 0.6667, 0.5, 0.1097], ["Si", 0.8333, 0.8333, 0.1097], ["Si", 0.6667, 1.0, 0.1097], ["Si", 0.8333, 0.3333, 0.1097], ["Si", 0.0, 0.6667, 0.1097], ["Si", 0.0, 0.1667, 0.1097], ["C", 0.1667, 0.6667, 0.1235], ["C", 0.3333, 0.0, 0.1235], ["C", 0.1667, 0.1667, 0.1235], ["C", 0.3333, 0.5, 0.1235], ["C", 0.5, 0.8333, 0.1235], ["C", 0.5, 0.3333, 0.1235], ["C", 0.6667, 0.6667, 0.1235], ["C", 0.8333, 0.0, 0.1235], ["C", 0.6667, 0.1667, 0.1235], ["C", 0.8333, 0.5, 0.1235], ["C", 0.0, 0.8333, 0.1235], ["C", 0.0, 0.3333, 0.1235], ["Si", 0.1667, 0.6667, 0.1646], ["Si", 0.3333, 0.0, 0.1646], ["Si", 0.1667, 0.1667, 0.1646], ["Si", 0.3333, 0.5, 0.1646], ["Si", 0.5, 0.8333, 0.1646], ["Si", 0.5, 0.3333, 0.1646], ["Si", 0.6667, 0.6667, 0.1646], ["Si", 0.8333, 0.0, 0.1646], ["Si", 0.6667, 0.1667, 0.1646], ["Si", 0.8333, 0.5, 0.1646], ["Si", 0.0, 0.8333, 0.1646], ["Si", 0.0, 0.3333, 0.1646], ["C", 1.0, 0.5, 0.1782], ["C", 0.1667, 0.8333, 0.1782], ["C", 0.0, 0.0, 0.1782], ["C", 0.1667, 0.3333, 0.1782], ["C", 0.3333, 0.6667, 0.1782], ["C", 0.3333, 0.1667, 0.1782], ["C", 0.5, 0.5, 0.1782], ["C", 0.6667, 0.8333, 0.1782], ["C", 0.5, 1.0, 0.1782], ["C", 0.6667, 0.3333, 0.1782], ["C", 0.8333, 0.6667, 0.1782], ["C", 0.8333, 0.1667, 0.1782], ["Si", 1.0, 0.5, 0.2195], ["Si", 0.1667, 0.8333, 0.2195], ["Si", 0.0, 0.0, 0.2195], ["Si", 0.1667, 0.3333, 0.2195], ["Si", 0.3333, 0.6667, 0.2195], ["Si", 0.3333, 0.1667, 0.2195], ["Si", 0.5, 0.5, 0.2195], ["Si", 0.6667, 0.8333, 0.2195], ["Si", 0.5, 1.0, 0.2195], ["Si", 0.6667, 0.3333, 0.2195], ["Si", 0.8333, 0.6667, 0.2195], ["Si", 0.8333, 0.1667, 0.2195], ["C", 0.1667, 0.6667, 0.2332], ["C", 0.3333, 0.0, 0.2332], ["C", 0.1667, 0.1667, 0.2332], ["C", 0.3333, 0.5, 0.2332], ["C", 0.5, 0.8333, 0.2332], ["C", 0.5, 0.3333, 0.2332], ["C", 0.6667, 0.6667, 0.2332], ["C", 0.8333, 0.0, 0.2332], ["C", 0.6667, 0.1667, 0.2332], ["C", 0.8333, 0.5, 0.2332], ["C", 0.0, 0.8333, 0.2332], ["C", 0.0, 0.3333, 0.2332], ["H", 0.1667, 0.6667, 0.2565], ["H", 0.3333, 0.0, 0.2565], ["H", 0.1667, 0.1667, 0.2565], ["H", 0.3333, 0.5, 0.2565], ["H", 0.5, 0.8333, 0.2565], ["H", 0.5, 0.3333, 0.2565], ["H", 0.6667, 0.6667, 0.2565], ["H", 0.8333, 0.0, 0.2565], ["H", 0.6667, 0.1667, 0.2565], ["H", 0.8333, 0.5, 0.2565], ["H", 0.0, 0.8333, 0.2565], ["H", 0.0, 0.3333, 0.2565], ["O", 0.8348, 0.1478, 0.6308], ["O", 0.428, 0.5539, 0.9101], ["O", 0.9298, 0.6577, 0.8028], ["O", 0.1734, 0.3692, 0.6336], ["O", 0.1101, 0.9664, 0.8108], ["O", 0.5316, 0.0396, 0.878], ["Y", 0.345, 0.6843, 0.7204], ["Y", 0.9937, 0.143, 0.9346], ["O", 0.0152, 0.5017, 0.6341], ["O", 0.5601, 0.6506, 0.737], ["O", 0.4845, 0.8085, 0.7621], ["O", 0.8151, 0.6616, 0.9629], ["Ge", 0.6706, 0.8123, 0.7574], ["O", 0.8193, 0.0867, 0.6832], ["O", 0.3134, 0.652, 0.9646], ["O", 0.5893, 0.095, 0.7642], ["O", 0.8542, 0.8243, 0.7599], ["Ge", 0.3266, 0.4371, 0.882], ["O", 0.1396, 0.366, 0.8873], ["Y", 0.2112, 0.6421, 0.8131], ["O", 0.3213, 0.1606, 0.6318], ["O", 0.2205, 0.0237, 0.7547], ["O", 0.3369, 0.8353, 0.9234], ["Ge", 0.1902, 0.6836, 0.9448], ["O", 0.1666, 0.6819, 0.8558], ["Y", 0.6081, 0.0332, 0.7156], ["O", 0.4798, 0.0052, 0.9654], ["Y", 0.8412, 0.3096, 0.6633], ["O", 0.6739, 0.845, 0.633], ["O", 0.1826, 0.833, 0.965], ["Ge", 0.566, 0.2391, 0.7766], ["O", 0.4187, 0.1831, 0.8017], ["O", 0.9831, 0.427, 0.8205], ["O", 0.0585, 0.378, 0.683], ["O", 0.379, 0.3045, 0.8839], ["O", 0.7874, 0.4584, 0.8536], ["O", 0.3345, 0.5062, 0.6814], ["O", 0.6878, 0.7733, 0.8498], ["O", 0.2527, 0.4695, 0.7898], ["Y", 0.4149, 0.3301, 0.9343], ["Y", 0.8334, 0.4936, 0.9372], ["Ge", 0.5203, 0.9222, 0.794], ["O", 0.7927, 0.5146, 0.742], ["O", 0.6777, 0.3212, 0.9643], ["Y", 0.8749, 0.8727, 0.8139], ["O", 0.1214, 0.5931, 0.7596], ["Ge", 0.5296, 0.658, 0.8305], ["O", 0.8405, 0.1684, 0.9631], ["O", 0.6674, 0.258, 0.6986], ["O", 0.206, 0.9832, 0.9126], ["O", 0.5066, 0.5052, 0.9654], ["Ge", 0.2556, 0.985, 0.7187], ["Y", 0.6958, 0.9858, 0.8631], ["O", 0.8873, 0.0693, 0.8332], ["Y", 0.0094, 0.4674, 0.8773], ["Y", 0.9379, 0.9892, 0.7158], ["O", 0.4531, 0.7691, 0.8212], ["Ge", 0.8299, 0.9897, 0.652], ["O", 0.1956, 0.6606, 0.6804], ["O", 0.5909, 0.4757, 0.6922], ["O", 0.9922, 0.9965, 0.9638], ["O", 0.0683, 0.6133, 0.9145], ["O", 0.3542, 0.0777, 0.6879], ["Y", 0.4437, 0.4657, 0.7653], ["O", 0.1511, 0.1753, 0.7039], ["Ge", 0.7209, 0.4433, 0.7085], ["O", 0.5837, 0.598, 0.8003], ["Y", 0.9737, 0.7007, 0.7546], ["O", 0.3342, 0.6711, 0.633], ["Y", 0.9791, 0.7354, 0.6649], ["O", 0.9692, 0.258, 0.7607], ["O", 0.7449, 0.9675, 0.735], ["O", 0.6751, 0.325, 0.6336], ["O", 0.6448, 0.4768, 0.9138], ["O", 0.5137, 0.3176, 0.7501], ["Ge", 0.3276, 0.0025, 0.9415], ["O", 0.6179, 0.0606, 0.82], ["O", 0.5052, 0.493, 0.634], ["O", 0.3501, 0.8912, 0.7224], ["O", 0.024, 0.5335, 0.9657], ["O", 0.82, 0.6651, 0.6329], ["Y", 0.355, 0.8758, 0.662], ["O", 0.9833, 0.0009, 0.6337], ["Y", 0.5839, 0.6612, 0.6686], ["Y", 0.2903, 0.8885, 0.8816], ["O", 0.371, 0.5249, 0.8473], ["O", 0.873, 0.5232, 0.6853], ["O", 0.1738, 0.3133, 0.9616], ["O", 0.656, 0.8373, 0.964], ["O", 0.7994, 0.3191, 0.9038], ["Y", 0.8366, 0.182, 0.8007], ["O", 0.482, 0.1641, 0.9221], ["O", 0.5116, 0.8237, 0.689], ["O", 0.3175, 0.1391, 0.9654], ["O", 0.8284, 0.845, 0.6788], ["O", 0.7318, 0.342, 0.7951], ["Y", 0.4853, 0.286, 0.6602], ["O", 0.5097, 0.0124, 0.6323], ["O", 0.7868, 0.0255, 0.9065], ["O", 0.1639, 0.8293, 0.6336], ["O", 0.2423, 0.4358, 0.7341], ["Ge", 0.1193, 0.4259, 0.763], ["Y", 0.5945, 0.2955, 0.8818], ["Ge", 0.1917, 0.3489, 0.6983], ["O", 0.3233, 0.8858, 0.7965], ["Ge", 0.8514, 0.4862, 0.8184], ["O", 0.0678, 0.8586, 0.7114], ["Y", 0.6584, 0.1072, 0.9316], ["Ge", 0.2657, 0.0156, 0.7922], ["O", 0.7088, 0.9114, 0.7913], ["Y", 0.6368, 0.6763, 0.9346], ["Ge", 0.1837, 0.5229, 0.6544]]}, "definitions": "The barrier for holes is the channel's valence edge less the insulator's, and that for electrons is the insulator's conduction edge less the channel's. By our own rule, the glass's valence edge passes over one filled level for every 20 anions, which in oxides usually puts it 0.2 to 0.7 eV under the highest, and with nitrogen can put it further. Its conduction edge passes over up to as many empty levels that are spread over fewer than ten atoms.", "run_times": ["r²SCAN and HSE06 on the channel's crystal (8 atoms): 8 s on 16 vCPUs (Intel Xeon).", "melt, quench and vibrations of the glass with PET-MAD, 6 runs (108 atoms): 858 to 2,234 s each on 4 vCPUs (AMD EPYC, Intel Xeon).", "r²SCAN relaxation of the glass in the DFT code, 6 runs (108 atoms): 226 to 385 s each on 16 vCPUs (AMD EPYC, Intel Xeon).", "levels of the glass in the DFT code, once with HSE06 and twice with dielectric-dependent PBE0, 6 runs (108 atoms): 315 to 548 s each on 16 vCPUs (AMD EPYC).", "melt and quench of the insulator on the channel with PET-MAD, 10 runs (280 atoms): 700 to 2,148 s each on 16 vCPUs (AMD EPYC, Intel Xeon).", "r²SCAN relaxation of the stack in the DFT code, 10 runs (376 atoms): 176 to 709 s each on 16 vCPUs (AMD EPYC, Intel Xeon)."]}